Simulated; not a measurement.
{"formula": "Ge8Se7S", "space_group": "P-1", "property": "self-trapping of a carrier as a small polaron", "of": {"carrier": "hole"}, "method": {"name": "r²SCAN+rVV10 supercell at one k-point, searched from several distortions in PBEsol, with the carrier's self-interaction avoided by taking its energy from an orbital of the distorted, neutral cell and its forces from a run with a twentieth of it", "program": "VASP 6.6.1, with our DFT code for the permittivities", "known_error": "In 34 cases in oxides and halides, of which only three were free holes, it agreed with measurement on whether a carrier traps itself."}, "notes": ["Only a few of the crystal's bonds and sites were distorted, so a trap elsewhere isn't ruled out."], "caution": "The crystal's structure or ground state is in some doubt; see the notes after the results.", "values": {"trapping_energy_eV": 0.0}, "structure": {"cell": {"a": 8.805, "b": 8.805, "c": 11.539, "alpha": 73.81, "beta": 73.65, "gamma": 62.17}, "sites": [["Ge", "2i", 0.088, 0.2162, 0.1227], ["Ge", "2i", 0.0898, 0.4721, 0.6256], ["Ge", "2i", 0.1533, 0.0244, 0.8768], ["Ge", "2i", 0.1587, 0.7781, 0.3762], ["Ge", "2i", 0.3332, 0.7267, 0.6297], ["Ge", "2i", 0.3495, 0.4641, 0.1214], ["Ge", "2i", 0.4004, 0.2845, 0.8785], ["Ge", "2i", 0.409, 0.0274, 0.3754], ["Se", "2i", 0.0305, 0.5211, 0.1459], ["Se", "2i", 0.1023, 0.0964, 0.3512], ["Se", "2i", 0.1471, 0.1537, 0.6481], ["Se", "2i", 0.2808, 0.7701, 0.1469], ["Se", "2i", 0.358, 0.3437, 0.3496], ["Se", "2i", 0.3936, 0.4076, 0.6505], ["Se", "2i", 0.4698, 0.9778, 0.8529], ["S", "2i", 0.2156, 0.7361, 0.8467]], "relaxed_in": "r²SCAN+rVV10", "starting_structure": "an ordered model of a disordered alloy, made by putting other elements into a structure from the Materials Project or the Crystallography Open Database and relaxing it with the learned potential PET-OMat"}, "ground_state": {"method": "r²SCAN+rVV10", "program": "our DFT code", "energy_above_hull_meV_per_atom": 30, "magnetic_order": "none"}, "notes_on_the_results": {"notes": ["The supercell has 96 atoms, and its images lie 12.4 Å apart. In that cell, at one mean-value k-point, away from Γ, VASP relaxed six starting distortions with PBEsol, in which none bound the hole, and then the likeliest of them with r²SCAN+rVV10. In r²SCAN+rVV10, at that k-point, the undistorted cell's highest filled orbital is 60% on Se, 33% on Ge and 7% on S, counting only what lies within spheres about the atoms.", "No self-trapped hole was found. From the likeliest starting structure it spread too far to count as localised in both functionals, even when the forces that it exerts on the atoms were artificially increased. So the trapping energy is given as 0. A large polaron, wider than the cell, isn't ruled out.", "A starting distortion around a single atom was calculated for Se, Ge and S. A lower state may have been missed, since the starting structures covered two of the seven sites of Se and one of the eight sites of Ge.", "The remaining notes are on the crystal's structure and ground state.", "At its size, the gap in r²SCAN+rVV10 is typically 20 to 40% too narrow, by our tests, and can be under half the real one."]}, "run_times": {"this_property": ["Our DFT code, r²SCAN single point, 2 runs (32 atoms): 56 s (18 k-points) and 95 s (60 k-points) on 4 vCPUs (Intel Xeon).", "Our DFT code, r²SCAN single point with band energies (32 atoms, 18 k-points, bands at 68 k-points): 4 s on one H100 GPU.", "Our DFT code, r²SCAN single point with band energies (32 atoms, 18 k-points, bands at 52 k-points): 77 s on 4 vCPUs (Intel Xeon 6975P-C).", "Our DFT code, r²SCAN DFPT Γ-point phonons, permittivity and Born charges with their ground state (32 atoms, 48 k-points, 100-point k-mesh for the density and further k-points of its own for the field's response): 9.6 min on 32 vCPUs (AMD EPYC)."]}}